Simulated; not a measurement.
{"property": "capture of carriers at a defect's level", "host": "rutile TiO₂", "formula": "TiO2", "space_group": "P4_2/mnm", "defect": "Hg on a site of Ti", "symbol": "Hg_Ti", "level": "(+1/0)", "series": ["Capture at the levels of Hg_Ti in rutile TiO₂", "Capture at the (+1/0) level of Hg_Ti in rutile TiO₂, alone and with a neighbouring defect", "Capture at the (+1/0) level of defects on a site of Ti in rutile TiO₂", "Capture at the (+1/0) level of Hg on a cation's site, in several hosts"], "method": "Every value is calculated by DFT, and not measured, in our plane-wave PAW DFT code. Each is under its method's name: the screened hybrid HSE06; DD-r²SCAN, which is r²SCAN with a share of 1/ε∞ = 0.143 of unscreened exact exchange; the middle-range hybrid HISS; or plain r²SCAN, whose gap is too narrow. The cell has 144 sites, on r²SCAN's lattice, with one mean-value k-point and smooth cutoffs centred on 510 eV (HSE06 and HISS) and 540 eV (DD-r²SCAN and r²SCAN). Each charge's start came from a search of many sites, shapes and spins in r²SCAN and HSE06. HSE06 relaxed those starts. To find two states that a downhill path joins, one charge's structure is then given the other charge and relaxed. Each method relaxed both states at those spins, and followed each along the line through the minima, with closed shells kept unpolarised. Lower electronic states were searched for at both minima's structures, and not at the other points. The points take a looser SCF tolerance than the default, which moved a test's energy by under 0.2 meV. Where the carrier leaves its orbital on the defect, the difference of the two curves is extended as a straight line. Levels have Kumagai and Oba's correction (Phys. Rev. B 89, 195205), and count from that method's own band edges. The ions beyond the cell are added, as a second vibration that a point charge displaces, to the relaxation energies, Huang–Rhys factors, light, barriers and cross-sections. Cross-sections follow Alkauskas, Yan and Van de Walle (Phys. Rev. B 90, 075202), on each method's anharmonic curves. All take HSE06's electron–phonon coupling with the bands within 26 meV of the edge, uncorrected for the cell's charge, and a point charge's Sommerfeld factor at HSE06's harmonic mean mass. That analysis is by our own code. There is no spin–orbit coupling, dispersion term, vibrational entropy or narrowing of the gap by vibrations.", "lab_check": {"result": "This kind missed most of the marks that were set before it was compared with measurements. Only its levels passed. The figures are HSE06's, mostly for Si, Ge and GaN, and no gate oxide or silicon nitride was checked.", "levels": "Passed in HSE06 and DD-r²SCAN, and missed in the other two. 55 of 57 were found, and missed by 0.13 eV on average (10% of the gap), and by up to 0.67. DD-r²SCAN's missed by 0.13, HISS's by 0.18 and r²SCAN's by 0.28. Differences within a host missed by 0.14 eV, which is 90% of their mean size, though those over 0.2 eV had the right sign in 93% of pairs. The only three in oxides (Ga₂O₃ and ZnO) were all about 0.4 eV too shallow (34 to 71% of their depth). HSE06's gaps of GaN and AlN are 8% too narrow, and the other hybrids' 5 to 16% too wide. Oxides' gaps may be further off.", "relaxation_energies": "Missed. 20 were too large by 0.17 eV on average (53% of the measured mean), as an offset and not a factor, and the other hybrids' were larger still. In GaN about 0.07 eV of that comes from how the measured ones are defined. Changes within a host were good to 28%, and those over 0.1 eV had the right sign in 96% of pairs. Ten phonon energies were 37% too low, largely as they leave out the ions beyond the cell.", "light": "Missed. All 16 energies were too low, by 0.45 eV on average (17%; DD-r²SCAN's missed by 12% and HISS's by 11%) and by up to 1.3 in ZnO, though changes over 0.2 eV within a host all had the right sign. Ten widths in GaN were within 11% on average, but their order was unreliable.", "cross_sections": "Missed badly. 30 of 44 got a value. The 16 that release under three times their relaxation energy were off by a median factor of 10, and by up to 10⁵. The other 14 were off by a median factor of about 6,000, and by up to 10¹⁰ or more, nearly all too low, as were all 7 at attractive centres.", "barriers": "Missed. The cross-sections' own had a value for only 11, which missed by 0.02 eV on average, or as much as their size. Of the 16 classical barriers on the curves, 8 were under 0.1 eV, and the rest were 0.12 to 2.3 eV. So a high barrier or a small cross-section here doesn't show that the real capture is slow."}, "known_error": "A random sample, of 69 levels of 25 defects, was repeated in HSE06 in a cell about twice as large, at one k-point. In gaps over 2 eV the levels moved by 0.3% of the gap on average, the relaxation energies by 1.5% of their mean and the barriers by 5% of theirs. In narrower gaps those were 1.3%, 7% and 27%, the last mostly in a few cases. Cross-sections typically moved under twofold, but at worst by over 10⁵ (in Ge). By the later, fuller set of those repeats, about one in nine distances between the minima, and one in seven Huang–Rhys factors, moved by 10% or more. Searching 26 crossings in all coordinates changed their barriers by about 20% of their mean, and lowered 5 by over 0.1 eV. In a small cell, VASP's HSE06 repeated 172 sums of the two relaxation energies to 0.3% of their mean in the wider gaps, and to 0.5% in the narrower. In one more it ended in another electronic state, and was 55% higher. A barrier that rests on an extended curve is rough. Searching 47 defects again, with three times the random moves, found a state that was over 0.1 eV lower at 5 of their 154 stable charges (3%), all in oxides.", "definitions": "Q is the mass-weighted distance along the straight line from the higher charge's minimum (x = 0) to the lower's (x = 1). A charge's relaxation energy is its energy at the other's structure above its own minimum. Its phonon energy is from the cell's curvature along Q about that minimum, and its Huang–Rhys factor counts the phonons in its relaxation. A barrier on the curves is the least classical energy at which the two states meet, with the carrier at its band's edge. Tunnelling or a crossing off the line can make a real activation energy far lower, and a repulsive centre's field adds to it. Marcus's is (released − λ)²/4λ, for the mean relaxation energy λ, where the two are within twofold. A capture is inverted if it releases more than the final charge's relaxation energy. Light's energies are vertical ones, between the level and that band's edge. They're given where they lie in the gap and both charges keep the carrier on the defect, and don't show that it glows. A width is at half height, for a Gaussian. It takes one vibration along the line for all those in the cell, and so is narrower than they would give wherever soft and stiff ones both take part. A cross-section is for direct capture by many phonons alone, into one final structure, and is the coefficient over √(3kT/m), with the density-of-states mass. It leaves out capture through excited or hydrogen-like states, other vibrations, Auger capture and light, so a real one can be far larger. The carrier is taken to be in its band, though many oxides trap holes by themselves. A host's atom between the sites, with an empty site beside it, has sometimes just swung aside by about 1 Å, with its bonds whole. A small v is a vacancy.", "notes_with_values_in_HSE06_unless_they_name_another_method": ["This host has a very soft polar vibration, so its values depend more than most on the cell and the lattice.", "In this host HSE06 traps a hole with no defect, about 0.23 eV from its band's edge, and an electron about 0.21 eV from its own. So a defect binds one only by as much as its level is deeper than that.", "Some of these results are doubtful; see the notes after them."], "band_gap_eV": {"HSE06": 3.42, "DD-r²SCAN": 3.47, "HISS": 4.16, "r²SCAN": 2.22}, "level_above_valence_band_eV": {"HSE06": 0.88, "DD-r²SCAN": 0.93, "HISS": 1.29, "r²SCAN": 0.36}, "distance_between_the_minima_u½Å": {"HSE06": 2.29, "DD-r²SCAN": 2.11, "HISS": 1.6, "r²SCAN": 1.96}, "longest_move_of_an_atom_Å": {"HSE06": 0.14, "DD-r²SCAN": 0.14, "HISS": 0.14, "r²SCAN": 0.14}, "part_of_each_relaxation_energy_from_ions_beyond_the_cell_eV": 0.26, "states": [{"charge": 1, "net_spin_μB": 1, "structure_in_HSE06": "One O lies between the sites, with 1 O at 1.44 Å and 2 Ti at 1.95 to 2.19 Å. One Hg lies on a 6-fold site of Ti, with 5 O at 2.07 to 2.34 Å. A 3-fold site of O is empty, 1.01 Å from the O and 1.85 Å from the Hg. Those two atoms are 2.74 Å apart.", "relaxation_is_a_rough_one_from_an_extended_curve_in": "r²SCAN", "relaxation_energy_eV": {"HSE06": 0.87, "DD-r²SCAN": 0.85, "HISS": 1.0, "r²SCAN": 0.72}, "phonon_energy_meV": {"HSE06": 33, "DD-r²SCAN": 35, "HISS": 51, "r²SCAN": 33}, "Huang_Rhys_factor": {"HSE06": 21.0, "DD-r²SCAN": 20.0, "HISS": 17.0, "r²SCAN": 17.0}}, {"charge": 0, "net_spin_μB": 0, "structure_in_HSE06": "One O lies between the sites, with 1 O at 1.44 Å and 2 Ti at 1.96 to 2.19 Å. One Hg lies on a 6-fold site of Ti, with 6 O at 2.13 to 2.69 Å. A 3-fold site of O is empty, 1.00 Å from the O and 1.80 Å from the Hg. Those two atoms are 2.69 Å apart.", "relaxation_energy_eV": {"HSE06": 0.94, "DD-r²SCAN": 0.91, "HISS": 1.07, "r²SCAN": 0.78}, "phonon_energy_meV": {"HSE06": 33, "DD-r²SCAN": 35, "HISS": 51, "r²SCAN": 34}, "Huang_Rhys_factor": {"HSE06": 23.0, "DD-r²SCAN": 21.0, "HISS": 19.0, "r²SCAN": 18.0}}], "electron_capture": {"reaction": "Hg_Ti(+1) + e⁻ → Hg_Ti(0)", "centre": "attractive", "energy_released_eV": {"HSE06": 2.54, "DD-r²SCAN": 2.55, "HISS": 2.86, "r²SCAN": 1.86}, "Marcus's_barrier_eV": {"HSE06": 0.75, "DD-r²SCAN": 0.79, "HISS": 0.81, "r²SCAN": 0.41}, "emitted_light_eV": {"HSE06": 1.61, "DD-r²SCAN": 1.64, "HISS": 1.79, "r²SCAN": 1.07}, "its_width_at_0_K_eV": {"HSE06": 0.51, "DD-r²SCAN": 0.51, "HISS": 0.61, "r²SCAN": 0.48}, "absorbed_light_that_frees_the_carrier_eV": {"HSE06": 3.41, "DD-r²SCAN": 3.39, "HISS": 3.86}, "doubts_on_the_cross_section": "An attractive centre often captures much faster through its hydrogen-like states.", "direct_multiphonon_cross_section_at_300_K_cm²": {"HSE06": 6.6e-21, "DD-r²SCAN": 3.2e-21, "HISS": 4.2e-21, "r²SCAN": 3.4e-18}, "its_range_among_the_hybrids_in_decades": 0.3, "in_HSE06": {"coupling_eV_per_u½Å": 0.028, "coupling_taken_at": "Hg_Ti(0)", "Sommerfeld_factor_at_300_K": 1.1, "coefficient_at_300_K_cm³_per_s": 8.1e-14, "cross_section_cm²": {"150 K": 1.3e-21, "450 K": 4.3e-20}, "its_activation_energy_near_300_K_eV": 0.1}}, "hole_capture": {"reaction": "Hg_Ti(0) + h⁺ → Hg_Ti(+1)", "centre": "neutral", "energy_released_eV": {"HSE06": 0.88, "DD-r²SCAN": 0.93, "HISS": 1.29, "r²SCAN": 0.36}, "barrier_rests_on_an_extended_curve_in": "DD-r²SCAN", "barrier_on_the_curves_eV": {"HSE06": 0.0, "DD-r²SCAN": 0.0, "HISS": 0.03, "r²SCAN": 0.05}, "Marcus's_barrier_eV": {"HSE06": 0.0, "DD-r²SCAN": 0.0, "HISS": 0.02, "r²SCAN": 0.05}, "emitted_light_eV": {"DD-r²SCAN": 0.08, "HISS": 0.3}, "absorbed_light_that_frees_the_carrier_eV": {"HSE06": 1.81, "DD-r²SCAN": 1.84, "HISS": 2.37, "r²SCAN": 1.14}, "doubts_on_the_cross_section": "The coupling along the line is very weak, as it is where symmetry forbids it, so other vibrations, or a band just past the edge, may carry the capture.", "direct_multiphonon_cross_section_at_300_K_cm²": {"HSE06": 2.9e-18, "DD-r²SCAN": 2.4e-18, "HISS": 7.7e-19, "r²SCAN": 3.8e-19}, "its_range_among_the_hybrids_in_decades": 0.6, "in_HSE06": {"coupling_eV_per_u½Å": 0.0004, "coupling_taken_at": "Hg_Ti(+1)", "Sommerfeld_factor_at_300_K": 1.0, "coefficient_at_300_K_cm³_per_s": 2.1e-11, "cross_section_cm²": {"150 K": 4.6e-18, "450 K": 2.1e-18}, "its_activation_energy_near_300_K_eV": -0.02}}, "agreement_between_methods": {"the_level_lies": {"in the gap's lower half": "HSE06, DD-r²SCAN, HISS and r²SCAN"}, "the_lower_barrier_on_the_curves_is": {"the hole's": "HSE06, DD-r²SCAN, HISS and r²SCAN"}, "the_electron's_capture_is": {"inverted": "HSE06, DD-r²SCAN, HISS and r²SCAN"}, "the_hole's_capture_is": {"inverted": "HSE06, DD-r²SCAN and HISS", "not inverted": "r²SCAN"}, "range_of_λ_among_the_hybrids_as_percent_of_its_mean": 17}, "atoms_in_HSE06": {"orbital_that_takes_the_carrier": "By Löwdin's projections at x = 0.5 and one k-point, which can make like atoms differ, it has 23% on Hg1 (mostly d), 15% on O6 (mostly p), 14% on O5 (mostly p), 11% on O3 (mostly p) and 11% on O4 (mostly p), and 4% on the half of the atoms that is furthest from the defect.", "bonds_and_near_distances_that_change_most_Å_from_+1_to_0": ["O6–Hg1 2.103 → 2.248", "Ti4–O5 2.000 → 1.867", "O5–Hg1 2.077 → 2.209", "O8–Ti5 1.935 → 2.049", "Ti5–O9 2.069 → 1.957", "O6–Ti3 1.918 → 1.824"], "columns": "atom | place at x = 0, in Å from the defect's middle | move to x = 1, in Å | moments at x = 0 and 1, in μB | Bader charges likewise", "nearest_atoms": ["O1 | 0.27 0.80 0.90 | -0.01 -0.01 0.00 | 0.00 0.00 | -0.66 -0.67", "Hg1 | -0.56 -0.82 -1.16 | 0.03 0.02 0.03 | 0.27 0.00 | 1.40 1.22", "O2 | 0.61 1.99 1.64 | -0.01 -0.01 0.00 | 0.00 0.00 | -0.71 -0.71", "Ti1 | 1.97 1.45 0.19 | -0.02 0.01 -0.02 | 0.00 0.00 | 2.40 2.40", "O3 | 0.88 -2.31 -1.21 | 0.03 -0.05 -0.01 | 0.14 0.00 | -1.10 -1.14", "O4 | -2.07 0.61 -1.19 | -0.04 0.03 -0.01 | 0.14 0.00 | -1.10 -1.13", "O5 | -1.49 -1.74 0.45 | -0.07 -0.07 0.10 | 0.16 0.00 | -1.10 -1.14", "O6 | 0.33 0.07 -2.85 | 0.04 0.04 -0.13 | 0.17 0.00 | -1.10 -1.14", "Ti2 | -0.67 -0.88 1.93 | -0.03 -0.01 0.00 | 0.01 0.00 | 2.42 2.41", "O7 | -1.60 -1.88 -2.97 | 0.02 0.02 0.03 | 0.00 0.00 | -1.14 -1.14", "Ti3 | 1.67 1.44 -2.74 | -0.04 -0.02 -0.01 | 0.01 0.00 | 2.46 2.44", "Ti4 | -2.92 -3.13 0.28 | 0.04 0.03 0.01 | 0.01 0.00 | 2.46 2.45", "O8 | 0.32 4.52 3.16 | -0.01 -0.01 0.00 | 0.00 0.00 | -1.24 -1.23", "Ti5 | 1.64 5.94 3.17 | 0.08 0.06 0.01 | 0.00 0.00 | 2.46 2.46", "O9 | 3.08 7.42 3.21 | -0.01 0.00 0.01 | 0.00 0.00 | -1.22 -1.23"]}, "curves_in_HSE06": {"columns": "x | Q in u½Å | the cell's energy in eV above its own minimum, of Hg_Ti(+1) | of Hg_Ti(0). Brackets mark a point that the curve leaves out, as one charge's electrons are changing their state there or before it, and a dash one that wasn't obtained.", "points": ["-1.77 | -4.06 | 2.628 | (5.367)", "-1.34 | -3.08 | 1.425 | 3.822", "-0.91 | -2.10 | 0.622 | 2.521", "-0.47 | -1.07 | 0.153 | 1.467", "0.00 | 0.00 | 0.000 | 0.680", "0.25 | 0.57 | 0.041 | 0.383", "0.50 | 1.15 | 0.159 | 0.171", "0.75 | 1.72 | 0.350 | 0.043", "1.00 | 2.29 | 0.609 | 0.000", "1.45 | 3.33 | (1.063) | 0.145", "1.91 | 4.39 | – | 0.612", "2.37 | 5.43 | – | 1.416", "2.82 | 6.48 | – | 2.620"]}, "host_crystal": {"primitive_cell_Å": ["0.0000 0.0000 2.9532", "4.5962 0.0000 0.0000", "0.0000 4.5962 0.0000"], "supercell_matrix": [[3, 0, 2], [-3, 2, 0], [-3, 0, 2]], "nearest_image_Å": 12.8, "means_over_directions_in_r²SCAN": {"optical_permittivity": 7.0, "static_permittivity": 562.0, "mean_longitudinal_optical_phonon_meV": 95}, "masses_of_one_band_and_valley_in_HSE06": {"electron": {"density_of_states": 0.89, "harmonic_mean": 0.84}, "hole": {"density_of_states": 2.6, "harmonic_mean": 2.6}}}, "notes_on_the_results": {"notes_with_values_in_HSE06_unless_they_name_another_method": ["Hg_Ti(+1) is never the lowest charge (a negative U), by at least 0.04 eV: +2 and -2 are equal at 0.87 eV from the valence band's edge.", "Hg_Ti(0) is never the lowest charge (a negative U), by at least 0.04 eV: +2 and -2 are equal at 0.87 eV from the valence band's edge."]}, "run_times": ["HSE06 relaxation and search for lower electronic states in our DFT code, 3 runs (144 atoms): 26 to 45 s each on one H100.", "HSE06 in our DFT code: both charges' relaxations, the points of both curves, and the searches for lower electronic states (144 atoms): 146 s on one H100.", "HSE06 relaxation of the perfect supercell, and band edges in the primitive cell, in our DFT code (144 atoms): 18 s on one H200.", "HSE06 electron–phonon couplings with the band edges in our DFT code (144 atoms): 158 s on one H100.", "DD-r²SCAN in our DFT code: both charges' relaxations, the points of both curves, and the searches for lower electronic states (144 atoms): 179 s on one H100.", "DD-r²SCAN relaxation of the perfect supercell, and band edges in the primitive cell, in our DFT code (144 atoms): 30 s on one H200.", "HISS in our DFT code: both charges' relaxations, the points of both curves, and the searches for lower electronic states (144 atoms): 227 s on one H100.", "HISS relaxation of the perfect supercell, and band edges in the primitive cell, in our DFT code (144 atoms): 29 s on one H100.", "r²SCAN in our DFT code: both charges' relaxations, the points of both curves, and the searches for lower electronic states (144 atoms): 733 s on 32 vCPUs (AMD EPYC 9755).", "r²SCAN relaxation of the perfect supercell, and band edges in the primitive cell, in our DFT code (144 atoms): 14 s on 32 vCPUs (AMD EPYC)."]}